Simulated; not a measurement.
{"formula": "Mg4Pt2Cu", "space_group": "R-3m", "property": "relaxed structure and formation energy", "method": {"name": "r²SCAN", "program": "our DFT code", "known_error": "On alloys and other crystals with few anions or none in our tests, it missed measured formation enthalpies by 0.05 eV per atom and volumes by 1.5% on average. Its competing phases and elements may have used any of our builds. Put on one zero, their energies agreed within 0.13 meV per atom in nine of ten, but about one magnetic run in fifty ended in another state."}, "notes": ["A learned potential took the relaxation's first steps, and DFT finished it. No distortion of lower symmetry was looked for, except any that an order of spins or orbitals brings, so the crystal may be unstable against one.", "The values with spin–orbit coupling rest on a further run, with no atom moved. All the others leave it out. In our tests on six compounds, our DFT code and VASP differed by 0.01 eV per atom on average in the coupling's effect on the formation energy.", "The hull is built from a list of measured and predicted phases of these elements, in the same method. Most of those were relaxed by a learned potential and then loosely by DFT, which in a few left the potential's cell as it was.", "In our tests the cohesive energies of 22 transition metals missed by 0.4 eV per atom on average, and a compound carries its elements' errors in proportion.", "The states at the Fermi level are averaged over about 0.1 eV.", "A label such as Mg1 counts that element's sites, in the structure's order.", "The formation energy is relative to hcp Mg, fcc Pt and fcc Cu.", "Our list of phases has no other structure of this formula, so none was compared."], "structure": {"cell": {"a": 4.446, "c": 21.152}, "sites": [["Mg", "6c", 0, 0, 0.1292], ["Mg", "6c", 0, 0, 0.3829], ["Pt", "6c", 0, 0, 0.2562], ["Cu", "3a", 0, 0, 0]], "relaxed_in": "r²SCAN", "before_relaxation": {"source": "a calculated one from the Alexandria database", "space_group": "R-3m", "cell": {"a": 4.497, "c": 21.266}, "sites": [["Mg", "6c", 0, 0, 0.1288], ["Mg", "6c", 0, 0, 0.3832], ["Pt", "6c", 0, 0, 0.2558], ["Cu", "3a", 0, 0, 0]]}}, "values": {"formation_energy_eV_per_atom": -0.61, "energy_above_hull_meV_per_atom": 26, "cohesive_energy_eV_per_atom": 3.77, "band_gap_eV": 0.0, "states_at_fermi_level_per_eV_per_atom": 0.35, "unenhanced_sommerfeld_coefficient_mJ_per_K2_per_mol_of_atoms": 0.83, "density_g_per_cm3": 7.58, "volume_Å3_per_atom": 17.24, "magnetic_order": "none", "formation_energy_with_spin_orbit_eV_per_atom": -0.585, "band_gap_with_spin_orbit_eV": 0.0, "states_at_fermi_level_with_spin_orbit_per_eV_per_atom": 0.33, "dimensions_of_bonding": 3, "is_polar": false, "nearest_neighbours_Å": {"Mg–Pt": 2.63, "Mg–Cu": 2.73}, "neighbours": {"Mg1": "4 Pt (1 at 2.69 and 3 at 2.79 Å), 1 Cu at 2.73 Å and 6 Mg (3 at 3.02 and 3 at 3.07 Å)", "Mg2": "4 Pt (3 at 2.63 and 1 at 2.68 Å), 3 Cu at 2.77 Å and 3 Mg at 3.07 Å", "Pt": "8 Mg at 2.63 to 2.79 Å and 3 Cu at 3.04 Å", "Cu": "8 Mg (2 at 2.73 and 6 at 2.77 Å) and 6 Pt at 3.04 Å"}, "lowest_mixture_of_other_formulas": [{"formula": "Mg2Pt", "space_group": "I4/mcm", "share_of_atoms": 0.714, "formation_energy_eV_per_atom": -0.739, "structure_is_from": "the Materials Project"}, {"formula": "Mg2PtCu3", "space_group": "R-3m", "share_of_atoms": 0.286, "formation_energy_eV_per_atom": -0.379, "structure_is_by_analogy": true}], "energy_above_that_mixture_meV_per_atom": 26}, "notes_on_the_results": {"notes": ["The relaxed crystal is itself among the listed phases, one from Alexandria.", "No lower state came from starting with parallel spins."]}, "run_times": {"relaxation_and_ground_state": ["The learned potential PET-MAD, first guess at the structure, which DFT may not use (7 atoms): 17 s on 4 vCPUs (AMD EPYC).", "Our DFT code, r²SCAN single point, 5 runs (7 atoms): from 6 s (108 k-points, spin-polarised) to 15 s (864 k-points) on 4 vCPUs (AMD EPYC), summing to 50 s.", "Our DFT code, r²SCAN relaxation (7 atoms, 338 k-points, 5 steps): 17 s on 4 vCPUs (AMD EPYC).", "Our DFT code, r²SCAN single point with band energies (7 atoms, 392 k-points, bands at 213 k-points): 18 s on 4 vCPUs (AMD EPYC).", "Our DFT code, r²SCAN single point with density of states (7 atoms, 196 k-points, 1,568-point k-mesh for the density of states): 11 s on 4 vCPUs (AMD EPYC).", "Our DFT code, r²SCAN+SOC single point with density of states (7 atoms, 196 k-points, 1,568-point k-mesh for the density of states): 17 s on 16 vCPUs (AMD EPYC).", "Together these used 12 vCPU-minutes."]}}